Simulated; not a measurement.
{"formula": "Cs6AgBr5", "space_group": "C2/m", "property": "electric field gradients and quadrupole couplings", "method": {"name": "r²SCAN+rVV10", "program": "dft", "known_error": "In our tests on 74 crystals, 83 quadrupole couplings of various elements lay typically 10% from the measured ones, and within 25% four times in five, though small ones can be far off."}, "notes": ["The gradients are for atoms at rest. Vzz is the tensor's principal value of largest size. A coupling is the size of eQVzz/h, for the isotope's tabulated quadrupole moment Q (Stone, IAEA, INDC(NDS)-0833, 2021). A site's number counts its element's sites in the structure's order.", "The remaining notes are on the crystal's structure and ground state.", "r²SCAN+rVV10 puts Cu's and Ag's filled d levels too high, so such a compound's gap is typically 1 to 2 eV too narrow, and can close."], "values": {"sites": {"Cs1": {"Vzz_1e21_V_per_m2": 1.04, "asymmetry": 0.45, "isotope": "133Cs", "quadrupole_coupling_size_MHz": 0.086, "highest_NQR_line_MHz": 0.018}, "Cs2": {"Vzz_1e21_V_per_m2": 1.1, "asymmetry": 0.3, "isotope": "133Cs", "quadrupole_coupling_size_MHz": 0.091, "highest_NQR_line_MHz": 0.019}, "Ag": {"Vzz_1e21_V_per_m2": -0.05, "asymmetry": 0.13}, "Br1": {"Vzz_1e21_V_per_m2": 0.55, "asymmetry": 0.55, "Vzz_axis": "along b", "isotope": "79Br", "quadrupole_coupling_size_MHz": 4.13, "highest_NQR_line_MHz": 2.17}, "Br2": {"Vzz_1e21_V_per_m2": 0.31, "asymmetry": 0.09, "Vzz_axis": "at 48° to its shortest bond (to Cs)", "isotope": "79Br", "quadrupole_coupling_size_MHz": 2.31, "highest_NQR_line_MHz": 1.16}, "Br3": {"Vzz_1e21_V_per_m2": 0.33, "asymmetry": 0.13, "Vzz_axis": "at 70° to its shortest bond (to Cs)", "isotope": "79Br", "quadrupole_coupling_size_MHz": 2.49, "highest_NQR_line_MHz": 1.25}}}, "structure": {"cell": {"a": 8.889, "b": 15.398, "c": 8.888, "beta": 109.47}, "sites": [["Cs", "4i", 0.2551, 0, 0.7477], ["Cs", "8j", 0.2459, 0.3304, 0.7467], ["Ag", "2a", 0, 0, 0], ["Br", "2d", 0, 0.5, 0.5], ["Br", "4g", 0, 0.3329, 0], ["Br", "4h", 0, 0.1646, 0.5]], "relaxed_in": "r²SCAN+rVV10", "starting_structure": "a calculated one from the Alexandria database"}, "ground_state": {"method": "r²SCAN+rVV10", "program": "dft", "energy_above_hull_meV_per_atom": 78, "magnetic_order": "none"}, "notes_on_the_results": {"notes": ["By Löwdin's projections, Br1's p orbital along the axis of Vzz holds 1.82 electrons, and the two across it 1.82 each on average; Br2's p orbital along the axis of Vzz holds 1.82 electrons, and the two across it 1.82 each on average; Br3's p orbital along the axis of Vzz holds 1.82 electrons, and the two across it 1.82 each on average. These counts move charge from anions to cations, so they compare only between sites with like neighbours, and to about 0.03 electron. In our tests an imbalance of under 0.2 electron followed the gradient poorly."]}, "run_times": {"this_property": ["r²SCAN+rVV10 single point with electric field gradients (12 atoms, 80 k-points): 18 s on 16 vCPUs (Intel Xeon).", "r²SCAN+rVV10 single point (12 atoms, 80 k-points): 31 s on 16 vCPUs (Intel Xeon).", "Together these used 13 vCPU-minutes."]}}